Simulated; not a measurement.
{"formula": "Sc3AuGe3", "space_group": "C2/m", "property": "electric field gradients and quadrupole couplings", "method": {"name": "r²SCAN", "program": "dft", "known_error": "These runs use's own PAW data, which differ from the ground state's."}, "notes": ["The gradients are for atoms at rest. Vzz is the tensor's principal value of largest size. A coupling is the size of eQVzz/h, for the isotope's tabulated quadrupole moment Q (Stone, IAEA, INDC(NDS)-0833, 2021). A site's number counts its element's sites in the structure's order.", "Spin–orbit coupling is left out, which can move the gradients at and beside Au. In our tests it moved some heavy elements' by next to nothing, and Bi's in Bi₂Se₃ by over half."], "structure": {"cell": {"a": 10.226, "b": 4.124, "c": 13.275, "beta": 109.15}, "sites": [["Sc", "4i", 0.0201, 0, 0.3724], ["Sc", "4i", 0.1037, 0, 0.9264], ["Sc", "4i", 0.2319, 0, 0.2201], ["Au", "4i", 0.2682, 0, 0.6164], ["Ge", "4i", 0.3744, 0, 0.4529], ["Ge", "4i", 0.3768, 0, 0.9254], ["Ge", "4i", 0.4939, 0, 0.7775]], "relaxed_in": "r²SCAN", "starting_structure": "a calculated one from the Alexandria database"}, "values": {"sites": {"Sc1": {"Vzz_1e21_V_per_m2": 1.73, "asymmetry": 0.0, "isotope": "45Sc", "quadrupole_coupling_size_MHz": 9.22, "highest_NQR_line_MHz": 1.98}, "Sc2": {"Vzz_1e21_V_per_m2": -0.73, "asymmetry": 0.26, "isotope": "45Sc", "quadrupole_coupling_size_MHz": 3.9, "highest_NQR_line_MHz": 0.83}, "Sc3": {"Vzz_1e21_V_per_m2": -1.12, "asymmetry": 0.11, "isotope": "45Sc", "quadrupole_coupling_size_MHz": 5.95, "highest_NQR_line_MHz": 1.27}, "Au": {"Vzz_1e21_V_per_m2": 12.5, "asymmetry": 0.25, "Vzz_axis": "along c", "isotope": "197Au", "quadrupole_coupling_size_MHz": 165, "highest_NQR_line_MHz": 83.3}, "Ge1": {"Vzz_1e21_V_per_m2": 6.6, "asymmetry": 0.21, "isotope": "73Ge", "quadrupole_coupling_size_MHz": 31.3, "highest_NQR_line_MHz": 5.2}, "Ge2": {"Vzz_1e21_V_per_m2": -9.02, "asymmetry": 0.35, "isotope": "73Ge", "quadrupole_coupling_size_MHz": 42.8, "highest_NQR_line_MHz": 7.06}, "Ge3": {"Vzz_1e21_V_per_m2": -8.6, "asymmetry": 0.36, "isotope": "73Ge", "quadrupole_coupling_size_MHz": 40.8, "highest_NQR_line_MHz": 6.72}}}, "ground_state": {"method": "r²SCAN", "program": "dft", "energy_above_hull_meV_per_atom": 51, "magnetic_order": "none"}, "notes_on_the_results": {"notes": ["By Löwdin's projections in the DFT code, Au's d orbitals hold 9.54 electrons, and dxy + dx²−y² − (dxz + dyz)/2 − dz² is −0.04, with z along the axis of Vzz. These counts move charge from anions to cations, so they compare only between sites with like neighbours, and to about 0.03 electron. A positive imbalance makes Vzz more positive, but uneven p orbitals, which aren't counted, often outweigh it.", "The gradient at Au is less sure than the known error says. Those of linear gold(I) were 11 to 38% too small, and those of square-planar gold(III) up to 1.9 mm/s off, most of all where the measured one is near zero.", "At Sc1, Sc2, Sc3, Ge1, Ge2 and Ge3, a coarser mesh of k-points may change the gradient by up to a quarter, or by 0.04 × 10²¹ V/m² where it is small."]}, "run_times": {"this_property": ["r²SCAN single point with electric field gradients (14 atoms, 800 k-points): 54 s on 16 vCPUs (Intel Xeon).", "r²SCAN single point with electric field gradients on a coarser k-mesh as a check (14 atoms, 400 k-points): 2.6 min on 4 vCPUs (Intel Xeon).", "r²SCAN single point (14 atoms, 400 k-points): 25 s on 16 vCPUs (AMD EPYC).", "Together these used 31 vCPU-minutes."]}}